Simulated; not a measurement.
{"formula": "NiMnFeS3", "space_group": "P2_1/m", "property": "Bader charges", "method": {"name": "r²SCAN+rVV10, with Bader's analysis of the density", "program": "our DFT code", "known_error": "In our tests on over 100 crystals, our DFT code's and VASP's mean charges of an element differed by 0.01 e in the median, and by about 0.3 e at most, in perchlorates, where our DFT code's match a calculation with all the electrons."}, "notes": ["Sites are numbered by element in the order of the structure's list, and are given only where an element's atoms differ by 0.05 e or more.", "A Bader charge is not an oxidation state: in a salt it's usually smaller, and in an alloy it also counts how the atoms share the space.", "Our own script averages the atoms' charges, and gives any maximum of the density on a bond between two like atoms of a non-metal or metalloid to those atoms.", "Electrons between the atoms, as in an electride, count as an atom's unless the density has a maximum there.", "The remaining notes are on the crystal's structure and ground state.", "r²SCAN+rVV10 can give a metal moments that are too large, or that the real one lacks, and can choose the wrong order."], "caution": "The crystal's structure or ground state is in some doubt; see the notes after the results.", "values": {"mean_charges_e": {"Ni": 0.4, "Mn": 1.14, "Fe": 0.91, "S": -0.82}, "charges_of_unlike_sites_e": {"S1": -0.86, "S2": -0.77, "S3": -0.82}, "mean_basin_volumes_Å3": {"Ni": 11.1, "Mn": 10.4, "Fe": 11.2, "S": 23.7}}, "structure": {"cell": {"a": 6.477, "b": 3.505, "c": 9.253, "beta": 98.34}, "sites": [["Ni", "2e", 0.0631, 0.25, 0.4192], ["Mn", "2e", 0.221, 0.25, 0.697], ["Fe", "2e", 0.617, 0.25, 0.0862], ["S", "2e", 0.5664, 0.25, 0.8388], ["S", "2e", 0.7353, 0.25, 0.497], ["S", "2e", 0.9483, 0.25, 0.179]], "relaxed_in": "r²SCAN+rVV10", "starting_structure": "a calculated one from the Open Quantum Materials Database"}, "ground_state": {"method": "r²SCAN+rVV10", "program": "our DFT code", "energy_above_hull_meV_per_atom": 141, "magnetic_order": "antiferromagnetic"}, "notes_on_the_results": {"notes": ["The remaining notes are on the crystal's structure and ground state.", "Against the structure on which the magnetic orders were first compared, the lowest one's relaxation strains the crystal by up to 1.4% and shifts atoms by up to 0.11 Å.", "The ground state's bands, in r²SCAN+rVV10, touch or overlap only slightly, and that functional can close a real gap."]}, "run_times": {"this_property": ["Our DFT code, r²SCAN+rVV10 single point with Bader charges (24 atoms, 216 k-points, spin-polarised): 2.0 min on 16 vCPUs (AMD EPYC)."]}}